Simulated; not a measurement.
{"formula": "SmCuSb2", "space_group": "P4/nmm", "property": "optical response and colour of a metal", "method": {"name": "r²SCAN", "program": "our DFT code", "known_error": "In our tests on 21 metals, its reflectance near 633 nm missed the measured one by 4 percentage points in the median, but by 19 to 28 in copper, TiN and AuAl₂, and in an earlier test by 38 in VN."}, "notes": ["The spectrum is that of independent particles, without local fields or spin–orbit coupling. The free electrons' damping isn't calculated, but taken as 0.1 eV. The transitions between bands are smeared by 0.1 eV, and their lifetimes, which would smooth peaks and dips, are left out.", "A reflectance is a flat surface's at normal incidence, and the colour is that of its mirror reflection in daylight. They and ε are means over polarisations. The film is free-standing and has that mean ε, and the sunlight is AM1.5G. The sphere is far smaller than the wavelength, and a value for a range is a mean over photon energy. The dip is the lowest clear local minimum from 390 to 750 nm, and its place is only rough.", "r²SCAN puts the filled d bands of Cu too high, so any transitions from them begin too low, in a true metal by some tenths of an eV. The 4f electrons of Sm are held in the core, so every transition from or to them is missing.", "The lowest plasmon is taken as the first energy at which ε₁ rises through zero with an ε₂ under 2, or under 5 if that zero is sharp. The strongest peak of energy loss can lie far higher. Over 8 eV ε₁ often grazes zero, so the plasmon can be many eV wide, and another zero could have counted. Its energy hasn't been tested against measurement.", "The remaining notes are on the crystal's structure and ground state.", "Sm is calculated as trivalent, with its 4f electrons held in the core, so their moment and levels are left out. Its PAW file is pslibrary's, regenerated with an added f projector that was set by agreement with VASP.", "The ground state's values with spin–orbit coupling are our DFT code's without it, plus the changes that VASP finds in r²SCAN, since our DFT code can't add it with our PAW files that hold 4f electrons in the core."], "caution": "The crystal's structure or ground state is in some doubt; see the notes after the results.", "structure": {"origin_choice": 2, "cell": {"a": 4.29, "c": 10.218}, "sites": [["Sm", "2c", 0.25, 0.25, 0.2519], ["Cu", "2a", 0.75, 0.25, 0], ["Sb", "2b", 0.75, 0.25, 0.5], ["Sb", "2c", 0.25, 0.25, 0.8472]], "relaxed_in": "r²SCAN", "starting_structure": "a calculated one from the Materials Project"}, "values": {"unscreened_plasma_energy_of_free_electrons_eV": 4.92, "least_unscreened_plasma_energy_over_polarisations_eV": 1.93, "polarisation_of_plasmon_and_onset": "across c", "lowest_plasmon_eV": 15.03, "interband_onset_eV": null, "reflectance_percent": {"450 nm": 47, "550 nm": 48, "633 nm": 49, "650 nm": 49}, "permittivity_at_633_nm": {"ε1": 4.8, "ε2": 17}, "dip_in_reflectance": {"wavelength_nm": 480, "reflectance_percent": 46}, "interband_ε2": {"0.5 eV": 22, "0.75 eV": 21, "1 eV": 18, "1.25 eV": 15, "1.5 eV": 15, "2 eV": 16, "3 eV": 18, "5 eV": 8.6}, "colour_CIELAB": {"L*": 75, "a*": 2, "b*": 1, "C*": 2}, "sunlight_absorbed_by_an_opaque_piece_percent": 46, "daylight_through_a_10_nm_film_percent": 27, "width_of_hyperbolic_range_eV": 0.08, "absorption_of_a_small_sphere_in_water_um2_per_um3": {"400 to 700 nm": 13, "700 to 1350 nm": 6.1}, "mean_interband_ε2_from_800_to_2500_nm": 17}, "ground_state": {"method": "r²SCAN", "program": "our DFT code", "energy_above_hull_meV_per_atom": 0, "magnetic_order_without_4f_moments": "none"}, "notes_on_the_results": {"notes": ["The free electrons' plasma energy is 4.92 eV (5.9 across c and 1.9 along c). The plasmon is given for light polarised across c, where the crystal conducts best. That polarisation's ε₁ first rises through zero at 2.17 eV, but with an ε₂ of 15 that is too damped to count as a plasmon. The lowest zero that is sharp, or has little loss, is the plasmon at 15.03 eV.", "For light polarised across c, the ε₂ of the transitions between bands is already over 1 at 0.3 eV, the lowest energy that is looked at, so no onset is given. A clear window, in which it stays under 1 just above the plasmon, is looked for only where the plasmon lies under 5 eV.", "At 633 nm, by axis, ε is −0.27 + 16i across c and 15 + 17i along c. Depending on the polarisation, it reflects 51% across c and 46% along c, a contrast of 4 points by the unrounded values.", "The absorption of a small sphere of it in water has no strong, clear peak between 0.5 and 5 eV, but rises to 61 μm² per μm³ by 5 eV. The sphere's plasmon needs ε₁ near −3.5 and a small ε₂.", "From 0.78 eV to 0.86 eV the crystal is hyperbolic: ε₁ is negative for one polarisation and positive for another, and in both larger in size than ε₂. The loss matters least at 0.83 eV, where ε is −34 + 31i across c and 16 + 16i along c. Its lower end is set by the positive ε₁, and just beyond it ε is 16 + 16i along c. Its upper end is set by the positive ε₁, and just beyond it ε is 16 + 16i along c.", "The remaining notes are on the crystal's structure and ground state.", "Learned potentials relaxed some other structures of this formula and put them higher, and DFT didn't calculate them, so one may still be lower."]}, "run_times": {"this_property": ["Our DFT code, r²SCAN single point with independent-particle optics (8 atoms, 294 k-points, 63 empty bands): 18 min on 4 vCPUs (AMD EPYC)."]}}